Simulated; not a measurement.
{"formula": "Rh2O3", "space_group": "Pbcn", "property": "point defect", "of": {"defect": "Cl on O's site", "site": ["O", "8d", 0.1512, 0.1062, 0.3872]}, "method": {"name": "DD-RSH-CAM supercell at one k-point, with the atoms held where r²SCAN left them after a search in PBEsol, and corrected for its size", "program": "VASP 6.6.1, with our DFT code for the band gap and the permittivities, and pydefect 0.10.1 for the correction", "known_error": "Seventeen donors' levels were 0.19 eV from measured ones on average, but the six deeper than 0.1 eV were 0.4 off and the worst 1.7."}, "notes": ["Charges from +1 to −1 were calculated, in a supercell of 80 atoms whose images lie 10.4 Å apart. There, at one mean-value k-point, away from Γ, VASP relaxed eleven defect structures with PBEsol, and then, with r²SCAN, the best at each charge that the defect held. A relaxation stops, often at its first step in the second functional, once it is predicted to gain under 4 meV more in the first or 8 meV in the second, and that gain is counted. One that runs out of steps may have up to 50 meV left. The size correction (after Kumagai and Oba) uses a static permittivity of 15.7 to 18.1 by axis. Of two sites it is on the one that is lowest at a charge of +1, by 0.37 eV in PBEsol. Its other charges were started only there, and on another site its levels may differ.", "Only the nearest neighbours are listed, so longer bonds may be left out.", "The remaining notes are on the crystal's structure and ground state.", "The measured crystal that matches it was made under high pressure, and may be only metastable at normal pressure."], "caution": "Some of these results are doubtful; see the notes after them.", "structure": {"cell": {"a": 7.265, "b": 5.183, "c": 5.389}, "sites": [["Rh", "8d", 0.1063, 0.2497, 0.0308], ["O", "4c", 0, 0.5511, 0.25], ["O", "8d", 0.1512, 0.1062, 0.3872]], "relaxed_in": "r²SCAN", "starting_structure": "a measured one from the Crystallography Open Database"}, "values": {"host_band_gap_eV": 2.55, "stable_charges": [1, 0], "transition_levels": [{"charges": "+1/0", "above_valence_band_eV": 2.13, "below_conduction_band_eV": 0.42}]}, "ground_state": {"method": "r²SCAN", "program": "our DFT code", "energy_above_hull_meV_per_atom": 0, "magnetic_order": "none"}, "notes_on_the_results": {"notes": ["VASP then ran DD-RSH-CAM on two of the defect's structures and on the perfect cell, with the atoms held. Those are the states that were stable in r²SCAN or might become so, and the hybrid hasn't tested any other charge. The valence-band top is the perfect cell's highest level, moved by r²SCAN's step from its k-point to the true top, and the gap of 2.5 eV is DD-RSH-CAM's by our DFT code. DD-RSH-CAM's share of exact exchange falls from 100% at short range to 7% at long range, which is the inverse of the crystal's electronic permittivity, and is half way between at 0.3 Å. Where a band edge is made of d levels whose shell isn't full, DD-RSH-CAM's gap can be far too wide: by 1 to 3 eV in the monoxides from MnO to NiO (Liu et al., 2020, J. Phys.: Condens. Matter 32, 015502). In our tests it is 0.7 eV too wide in TiO₂, whose shell is empty, and in LiCoO₂, whose cobalt has no moment, it is 6.5 eV where HSE06 gives 4.2.", "As the Fermi level rises through the gap, the defect's charge goes from +1 to 0. (+1/0) lies 2.13 eV above the valence-band top and 0.42 eV below the conduction-band bottom. No negative state was found to be stable in the gap.", "Counting from the valence-band top, the study from r²SCAN's energies, in HSE06's gap of 2.5 eV, has (+1/0) shallow, about 0.062 eV from the conduction-band bottom by a hydrogen-like model.", "At a charge of +1, it has 4 Rh at 2.17 to 2.24 Å and 1 O at 2.63 Å, where O had 4 Rh at 2.03 to 2.09 Å and 1 O at 2.66 Å. At a charge of 0, with one unpaired electron and 56% of the atoms' spin on one Rh, it has 4 Rh at 2.17 to 2.24 Å and 1 O at 2.64 Å, where O had 4 Rh at 2.03 to 2.09 Å and 1 O at 2.66 Å.", "At a charge of 0, DD-RSH-CAM leaves a force of 1.6 eV/Å, net of any in the perfect cell, on an atom, so that state might gain up to some tenths of an eV by relaxing.", "At a charge of −1 the extra electrons spread widely from each of the search's usual starting structures that settled in PBEsol, whose conduction band lies too low. So four distorted starting structures were relaxed again at a k-point where that band lies 0.16 eV higher. None gave a settled structure with those electrons localised in the gap. A DX centre isn't ruled out.", "The remaining notes are on the crystal's structure and ground state.", "In our tests on compounds of Rh, Ir, Pd, Pt or Au with oxygen or a halogen, so narrow a gap in r²SCAN was typically 45 to 65% narrower than HSE06's, which may itself be too wide."]}, "run_times": {"this_property": ["Our DFT code, r²SCAN DFPT permittivity and Born charges with their ground state (20 atoms, 120 k-points, further k-points of its own for the field's response): 22 s on 16 vCPUs (AMD EPYC).", "Our DFT code, RPA@r²SCAN dielectric matrix at one q-point with its ground state (20 atoms, 4 k-points, 847 empty bands, 150 eV screening cutoff): 30 s on 16 vCPUs (AMD EPYC).", "Our DFT code, DD-RSH-CAM single point (20 atoms, 90 k-points): 87 s on 16 vCPUs (AMD EPYC).", "Our DFT code, DD-RSH-CAM's screened stand-in single point with band energies (20 atoms, 90 k-points, bands at 4 k-points): 3.4 min on 16 vCPUs (AMD EPYC).", "Our DFT code, r²SCAN single point (20 atoms, 54 k-points): 7 s on 4 vCPUs (AMD EPYC).", "Our DFT code, HSE06 single point with band energies (20 atoms, 90 k-points, bands at 4 k-points): 3.0 min on 16 vCPUs (AMD EPYC).", "Our DFT code, r²SCAN single point with band energies (20 atoms, 96 k-points, bands at 4 k-points): 13 s on 4 vCPUs (AMD EPYC).", "Our DFT code, r²SCAN DFPT Γ-point phonons, permittivity and Born charges with their ground state (20 atoms, 120 k-points, further k-points of its own for the field's response): 73 s on 16 vCPUs (AMD EPYC).", "pydefect, finite-size charge corrections, 11 runs: 2 to 3 s each on 4 vCPUs (AMD EPYC), summing to 23 s.", "Its runs, timed or not, include those on the perfect crystal, and the semilocal search for the defect's structures."]}}